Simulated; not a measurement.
{"formula": "Li3Ce3NpS8", "space_group": "R-3m", "property": "magnetic ground state among collinear orders", "method": {"name": "r²SCAN", "program": "dft", "known_error": "On compounds of Ce, Yb and the actinides in our tests, it told rightly whether a magnet has a net moment or is an antiferromagnet in 29 of 41, and gave moments to 30 of 43 that have no magnetic order."}, "notes": ["The moments are spins alone, and a site's is that within a sphere whose radius is about 0.4 of its atom's shortest bond.", "A label such as S2 counts that element's sites, in the structure's order.", "r²SCAN leaves the 4f electron of trivalent Ce at the Fermi level, which can make an insulator a metal. A partly filled 4f shell has several states in r²SCAN, and a calculation can end in one that is up to 0.1 eV per atom above the lowest.", "A partly filled 5f shell has several states in r²SCAN, and a calculation can end in one that is up to 0.1 eV per atom above the lowest, with another gap and another ranking of the magnetic orders.", "The moments on neptunium are the spins alone, without the orbital moment, which opposes the spin and is usually as large or larger. The real moments on neptunium, and their order, may be quite different, or they may vanish.", "r²SCAN puts the filled 5f levels of neptunium too high and the empty ones too low, so the real gap may be much wider than r²SCAN's.", "The moment on Ce is the spin alone, without the orbital moment, which opposes the spin and is usually larger."], "caution": "Some of these results are doubtful; see the notes after them.", "structure": {"cell": {"a": 8.231, "c": 18.322}, "sites": [["Li", "9d", 0.5, 0, 0.5], ["Ce", "9e", 0.5, 0, 0], ["Np", "3a", 0, 0, 0], ["S", "6c", 0, 0, 0.2487], ["S", "18h", 0.1579, 0.8421, 0.0817]], "relaxed_in": "r²SCAN", "starting_structure": "a calculated one from the Alexandria database"}, "values": {"magnetic_order": "ferromagnetic", "kind_of_order_is_decided_in_this_method": false, "net_moment_μB_per_formula_unit": 6.0, "magnetisation_T": 0.2, "site_moments_μB": {"Ce": 0.98, "Np": 2.96, "S2": -0.04}, "list_of_orders": [{"order": "Ce opposed to Np (spins opposed in none of the Ce–Ce pairs at 4.09 Å, none at 6.56 Å and all of the Ce–Np pairs at 4.09 Å)", "energy_meV_per_magnetic_atom": -11.7}, {"order": "parallel spins", "energy_meV_per_magnetic_atom": 0}, {"order": "spins opposed in none of the Ce–Ce pairs at 4.09 Å, all at 6.56 Å and none of the Ce–Np pairs at 4.09 Å", "energy_meV_per_magnetic_atom": 0.1}]}, "ground_state": {"method": "r²SCAN", "program": "dft", "energy_above_hull_meV_per_atom": 52}, "notes_on_the_results": {"notes": ["By their coarse meshes of k-points, the list's energies can be several meV off.", "The magnetic order is undecided, since the runs disagree on how the lowest states rank. One of them has a net moment of 0.3 μB per formula unit, and the values are for another.", "This is the lowest state found from ten collinear starts. The list's distances and energies, per Ce or Np atom, are from rougher runs with fewer k-points, on the structure to which parallel spins first relaxed. With the two compared states relaxed and with the full k-points, the best other state (spins opposed in 2/3 of the Ce–Ce pairs at 4.09 Å, 2/3 at 6.56 Å and 1/3 of Ce–Np at 4.09 Å) lies 17.7 meV per Ce or Np atom higher. The list leaves out further states, from +11.2 up.", "The list has an opposed order 11.7 meV per Ce or Np atom below parallel spins, and no final run has, so they probably reached different fillings of the orbitals. So the order is in doubt, and the final runs' difference needn't be a coupling of the spins.", "Its bands and formation energy have no values with spin–orbit coupling, since the further runs for that didn't find the crystal's gap again, even without the coupling.", "The sizes of their spin moments in μB with the coupling, and in brackets without it, are: Ce 0.96 (0.89), Np 2.80 (3.17), net 5.84 (6.00) per formula unit."]}}